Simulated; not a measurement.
{"formula": "Nb6FePt", "space_group": "Pm-3", "property": "magnetic moments under pressure", "method": {"name": "r²SCAN, from cells of slightly less and more volume with the shape and atoms relaxed, at 0 K", "program": "dft", "known_error": "In our tests of r²SCAN on three strongly magnetic metals, the net moment's fall with pressure was within 12% of the measured one in two of them, but three times too small in YFe₂, and in 29 crystals whose d ln m/d ln V was 1 or more, another meta-GGA found no magnetic order in half, and typically differed by a factor of two in the rest."}, "notes": ["The values leave out spin–orbit coupling.", "The remaining notes are on the crystal's structure and ground state.", "r²SCAN puts the magnetic metals Cr, Fe and Co too low in energy beside many of their compounds, so one that has been made can seem unstable, most of all where that element is among its competing phases.", "r²SCAN can give a metal moments that are too large, or that the real one lacks, and can choose the wrong order."], "structure": {"cell": {"a": 5.143}, "sites": [["Nb", "6f", 0.2471, 0, 0.5], ["Fe", "1a", 0, 0, 0], ["Pt", "1b", 0.5, 0.5, 0.5]], "relaxed_in": "r²SCAN", "starting_structure": "a calculated one, made by putting other elements into a structure from the Materials Project or the Crystallography Open Database and relaxing it with the learned potential PET-OMat"}, "values": {"log_moment_slope_with_log_volume": 1.41, "hydrostatic_bulk_modulus_GPa": 196}, "ground_state": {"method": "r²SCAN", "program": "dft", "energy_above_hull_meV_per_atom": 21, "magnetic_order": "antiferromagnetic"}, "notes_on_the_results": {"notes": ["With 2% less and more volume (steps of 0.02 in ln V), and the shape and atoms relaxed, in the same magnetic order, the pressure changes by +4.07 and −3.75 GPa, which is a bulk modulus of 196 GPa.", "The integral of the spin density's size, which is 0.43 μB per atom, changes by −2.88% when squeezed and by +2.75% when stretched, so d ln m/d ln V is 1.41."]}, "run_times": {"this_property": ["r²SCAN relaxation in a fixed cell, 3 runs (16 atoms, 7×7×7 k-mesh, spin-polarised, 3 steps): 26 to 37 s each on 16 vCPUs (AMD EPYC), summing to 90 s."]}}